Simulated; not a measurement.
{"formula": "HfTiNb", "space_group": "C2/m", "property": "optical response and colour of a metal", "method": {"name": "r²SCAN", "program": "dft", "known_error": "In our tests on 21 metals, its reflectance near 633 nm missed the measured one by 4 percentage points in the median, but by 19 to 28 in copper, TiN and AuAl₂, and in an earlier test by 38 in VN."}, "notes": ["The spectrum is that of independent particles, without local fields or spin–orbit coupling. The free electrons' damping isn't calculated, but taken as 0.1 eV. The transitions between bands are smeared by 0.1 eV, and their lifetimes, which would smooth peaks and dips, are left out.", "A reflectance is a flat surface's at normal incidence, and the colour is that of its mirror reflection in daylight. They and ε are means over polarisations. The film is free-standing and has that mean ε, and the sunlight is AM1.5G. The sphere is far smaller than the wavelength, and a value for a range is a mean over photon energy.", "The lowest plasmon is taken as the first energy at which ε₁ rises through zero with an ε₂ under 2, or under 5 if that zero is sharp. The strongest peak of energy loss can lie far higher. Over 8 eV ε₁ often grazes zero, so the plasmon can be many eV wide, and another zero could have counted. Its energy hasn't been tested against measurement."], "structure": {"cell": {"a": 10.536, "b": 3.373, "c": 6.747, "beta": 106.04}, "sites": [["Hf", "4i", 0.0075, 0, 0.2644], ["Ti", "4i", 0.3083, 0, 0.3849], ["Nb", "4i", 0.3302, 0, 0.9364]], "relaxed_in": "r²SCAN", "starting_structure": "a calculated one from the Alexandria database"}, "values": {"unscreened_plasma_energy_of_free_electrons_eV": 3.99, "least_unscreened_plasma_energy_over_polarisations_eV": 3.1, "polarisation_of_plasmon_and_onset": "in the direction in which the crystal conducts best", "lowest_plasmon_eV": 13.05, "interband_onset_eV": null, "reflectance_percent": {"450 nm": 51, "550 nm": 53, "633 nm": 58, "650 nm": 59}, "permittivity_at_633_nm": {"ε1": -4.4, "ε2": 19}, "interband_ε2": {"0.5 eV": 108, "0.75 eV": 73, "1 eV": 51, "1.25 eV": 35, "1.5 eV": 26, "2 eV": 18, "3 eV": 16, "5 eV": 11}, "plasmonic_quality_−ε1/ε2_at_633_nm": 0.23, "colour_CIELAB": {"L*": 78, "a*": 2, "b*": 3, "C*": 3}, "sunlight_absorbed_by_an_opaque_piece_percent": 37, "daylight_through_a_10_nm_film_percent": 24, "width_of_hyperbolic_range_eV": 0.0, "absorption_of_a_small_sphere_in_water_um2_per_um3": {"400 to 700 nm": 15, "700 to 1350 nm": 4.4}, "mean_interband_ε2_from_800_to_2500_nm": 55}, "ground_state": {"method": "r²SCAN", "program": "dft", "energy_above_hull_meV_per_atom": 64, "magnetic_order": "none"}, "notes_on_the_results": {"notes": ["The free electrons' plasma energy is 3.99 eV (5.2 along b, 3.3 at 31° from c and 3.1 at 47° from a). The plasmon is given for light polarised in the direction in which the crystal conducts best. That polarisation's ε₁ first rises through zero at 2.89 eV, but with an ε₂ of 15 that is too damped to count as a plasmon. The lowest zero that is sharp, or has little loss, is the plasmon at 13.05 eV.", "For light polarised in the direction in which the crystal conducts best, the ε₂ of the transitions between bands is already over 1 at 0.3 eV, the lowest energy that is looked at, so no onset is given. A clear window, in which it stays under 1 just above the plasmon, is looked for only where the plasmon lies under 5 eV.", "At 633 nm, depending on the polarisation, the reflectance runs from 56 to 59%, a contrast of 3 points.", "The absorption of a small sphere of it in water has no strong, clear peak between 0.5 and 5 eV, but rises to 49 μm² per μm³ by 5 eV. The sphere's plasmon needs ε₁ near −3.5 and a small ε₂.", "From 2.89 eV to 3.60 eV, ε₁ is negative for one polarisation and positive for another, and that is the widest of several such stretches. But to count as hyperbolic it has to be larger in size than ε₂ in both, and no such range is 0.05 eV wide. Within that stretch it comes nearest at 3.27 eV, where ε is −0.96 + 16i at 3° from a and 0.94 + 14i along b."]}, "run_times": {"this_property": ["r²SCAN single point with independent-particle optics (6 atoms, 588 k-points, 117 bands, k·p interpolation between the k-points): 2.1 min on 4 vCPUs (AMD EPYC)."]}}